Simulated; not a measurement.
{"formula": "AlNSBr3", "space_group": "P2_1/c", "property": "band gap under pressure", "method": {"name": "r²SCAN+rVV10, from cells of slightly less and more volume with the shape and atoms relaxed, at 0 K", "program": "dft", "known_error": "In our tests of r²SCAN on nine mostly stiff crystals without moments, the gap's dE/d ln V was on average 1.0 eV from the measured one and its dE/dP 7 meV per GPa, though a soft crystal's error per GPa can be many times that."}, "notes": ["Its molecules, chains or layers are only weakly bound to one another, so the modulus, and any slope per GPa, is rough."], "caution": "Some of these results are doubtful; see the notes after them.", "structure": {"cell": {"a": 7.477, "b": 9.807, "c": 9.728, "beta": 115.3}, "sites": [["Al", "4e", 0.2273, 0.1296, 0.3391], ["N", "4e", 0.0985, 0.0441, 0.4524], ["S", "4e", 0.145, 0.5304, 0.1173], ["Br", "4e", 0.0642, 0.6691, 0.3726], ["Br", "4e", 0.3733, 0.1743, 0.9538], ["Br", "4e", 0.4115, 0.5334, 0.7903]], "relaxed_in": "r²SCAN+rVV10", "starting_structure": "a measured one from the Crystallography Open Database"}, "values": {"gap_slope_with_pressure_meV_per_GPa": -28.7, "gap_slope_with_log_volume_eV": 0.36, "least_direct_gap_slope_with_log_volume_eV": 0.46, "hydrostatic_bulk_modulus_GPa": 12.5}, "ground_state": {"method": "r²SCAN+rVV10", "program": "dft", "energy_above_hull_meV_per_atom": 146, "band_gap_eV": 1.98, "magnetic_order": "none"}, "notes_on_the_results": {"notes": ["With 2% less and more volume (steps of 0.02 in ln V), and the shape and atoms relaxed, the pressure changes by +0.27 and −0.23 GPa, which is a bulk modulus of 12.5 GPa. Each 1% of volume changes a by 0.12%, b by 0.41% and c by 0.31%, and the angles too.", "The r²SCAN+rVV10 gap changes by −7 meV when squeezed and by +7 meV when stretched, so dE/d ln V is 0.36 eV and dE/dP is −28.7 meV per GPa.", "The least direct gap changes by −10 meV when squeezed and by +9 meV when stretched, so its dE/d ln V is 0.46 eV and its dE/dP is −36.6 meV per GPa.", "A slope of under 1 eV in the volume is within the method's error, so even its sign is unsure.", "The remaining notes are on the crystal's structure and ground state.", "In our tests on crystals of molecules, so narrow a gap in r²SCAN+rVV10 was typically 25 to 40% narrower than HSE06's, which may itself be too narrow."]}, "run_times": {"this_property": ["r²SCAN+rVV10 relaxation in a fixed cell, 7 runs (24 atoms, 72 k-points): from 13 s (2 steps) to 42 s (6 steps) on 16 vCPUs, summing to 3.1 min.", "r²SCAN+rVV10 single point with band energies, 3 runs (24 atoms, 20 k-points, bands at 58 k-points): 10 to 14 s each on 16 vCPUs (AMD EPYC), summing to 35 s.", "Together these used 59 vCPU-minutes."]}}